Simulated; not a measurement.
{"formula": "Ag4(SO4)Te", "space_group": "P2_13", "property": "electric field gradients and quadrupole couplings", "method": {"name": "r²SCAN", "program": "dft", "known_error": "In our tests on 74 crystals, 83 quadrupole couplings of various elements lay typically 10% from the measured ones, and within 25% four times in five, though small ones can be far off."}, "notes": ["The gradients are for atoms at rest. Vzz is the tensor's principal value of largest size. A coupling is the size of eQVzz/h, for the isotope's tabulated quadrupole moment Q (Stone, IAEA, INDC(NDS)-0833, 2021). A site's number counts its element's sites in the structure's order.", "Spin–orbit coupling is left out, which can move the gradients at and beside Te. In our tests it moved some heavy elements' by next to nothing, and Bi's in Bi₂Se₃ by over half.", "The remaining notes are on the crystal's structure and ground state.", "A crystal with this formula and space group has been made, but this one began from another, predicted structure, and needn't have the same arrangement of atoms.", "r²SCAN puts Cu's and Ag's filled d levels too high, so such a compound's gap is typically 0.8 to 1.5 eV too narrow, and can close."], "values": {"sites": {"Ag1": {"Vzz_1e21_V_per_m2": -3.58, "asymmetry": 0.0}, "Ag2": {"Vzz_1e21_V_per_m2": 5.79, "asymmetry": 0.74}, "Te": {"Vzz_1e21_V_per_m2": -13.7, "asymmetry": 0.0}, "S": {"Vzz_1e21_V_per_m2": -0.85, "asymmetry": 0.0, "isotope": "33S", "quadrupole_coupling_size_MHz": 1.43, "highest_NQR_line_MHz": 0.714}, "O1": {"Vzz_1e21_V_per_m2": 13.7, "asymmetry": 0.0, "Vzz_axis": "along ⟨111⟩ (towards a neighbouring S)", "isotope": "17O", "quadrupole_coupling_size_MHz": 8.51, "highest_NQR_line_MHz": 2.55}, "O2": {"Vzz_1e21_V_per_m2": 13.5, "asymmetry": 0.29, "Vzz_axis": "towards a neighbouring S", "isotope": "17O", "quadrupole_coupling_size_MHz": 8.36, "highest_NQR_line_MHz": 2.47}}}, "structure": {"cell": {"a": 8.741}, "sites": [["Ag", "4a", 0.2593, 0.2593, 0.2593], ["Ag", "12b", 0.0418, 0.6524, 0.2756], ["Te", "4a", 0.5709, 0.5709, 0.5709], ["S", "4a", 0.8763, 0.8763, 0.8763], ["O", "4a", 0.9731, 0.9731, 0.9731], ["O", "12b", 0.0299, 0.2627, 0.7106]], "relaxed_in": "r²SCAN", "starting_structure": "a calculated one from the Open Quantum Materials Database"}, "ground_state": {"method": "r²SCAN", "program": "dft", "energy_above_hull_meV_per_atom": 0, "magnetic_order": "none"}, "notes_on_the_results": {"notes": ["By Löwdin's projections, O1's p orbital along the axis of Vzz holds 1.46 electrons, and the two across it 1.79 each on average; O2's p orbital along the axis of Vzz holds 1.46 electrons, and the two across it 1.80 each on average. These counts move charge from anions to cations, so they compare only between sites with like neighbours, and to about 0.03 electron. In our tests such counts followed large changes of a gradient, but not always those of about 10%."]}, "run_times": {"this_property": ["r²SCAN single point with electric field gradients (40 atoms, 54 k-points): 51 s on 4 vCPUs (AMD EPYC).", "r²SCAN single point (40 atoms, 54 k-points): 1.7 min on 4 vCPUs (AMD EPYC).", "Together these used 10 vCPU-minutes."]}}